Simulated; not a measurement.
{"formula": "Se2Cl2", "space_group": "P2_1/c", "property": "Bader charges", "method": {"name": "r²SCAN+rVV10, with Bader's analysis of the density", "program": "our DFT code", "known_error": "In our tests on over 100 crystals, our DFT code's and VASP's mean charges of an element differed by 0.01 e in the median, and by about 0.3 e at most, in perchlorates, where our DFT code's match a calculation with all the electrons."}, "notes": ["A Bader charge is not an oxidation state: in a salt it's usually smaller, and in an alloy it also counts how the atoms share the space.", "Our own script averages the atoms' charges, and gives any maximum of the density on a bond between two like atoms of a non-metal or metalloid to those atoms.", "The remaining notes are on the crystal's structure and ground state.", "In a crystal of molecules, the gap in r²SCAN+rVV10 was typically 35 to 45% narrower than by G₀W₀ in our tests."], "values": {"mean_charges_e": {"Se": 0.36, "Cl": -0.36}, "mean_basin_volumes_Å3": {"Se": 27.6, "Cl": 29.9}}, "structure": {"cell": {"a": 7.07, "b": 13.672, "c": 4.781, "beta": 95.64}, "sites": [["Se", "4e", 0.0996, 0.1418, 0.4204], ["Se", "4e", 0.2963, 0.0477, 0.6937], ["Cl", "4e", 0.169, 0.6461, 0.8629], ["Cl", "4e", 0.4474, 0.1498, 0.0121]], "relaxed_in": "r²SCAN+rVV10", "starting_structure": "a measured one from the Crystallography Open Database"}, "ground_state": {"method": "r²SCAN+rVV10", "program": "our DFT code", "energy_above_hull_meV_per_atom": 41, "magnetic_order": "none"}, "run_times": {"this_property": ["Our DFT code, r²SCAN+rVV10 single point with Bader charges (16 atoms, 96 k-points): 19 s on 16 vCPUs (AMD EPYC)."]}}